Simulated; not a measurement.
{"formula": "TaPNCl7", "space_group": "P2_1/c", "property": "vacancy", "of": {"defect": "Cl vacancy", "site": ["Cl", "4e", 0.2095, 0.0003, 0.4085], "charge": 0}, "method": {"name": "r²SCAN+rVV10 supercell, relaxed in a fixed cell", "program": "dft", "known_error": "In 25 pure metals the vacancy's energy was 0.3 eV from the measured one on average and up to 1.1 eV off, and five vacancies other than O's in compounds with a gap were 0.2 to 1.1 eV too low; no alloy or metallic compound was checked, and of magnetic compounds only two oxides, whose O vacancies were 0.3 and 0.9 eV too high."}, "notes": ["It is in a supercell of 80 atoms that repeats every 12.7 Å.", "In the compound the chemical potential of Cl is at most its element's, and wherever it is lower, the vacancy costs less by as much.", "Only the neutral defect was calculated, though in a crystal with a gap a charged one may cost less.", "An element's sites are numbered in the order in which the structure lists them.", "The values leave out spin–orbit coupling.", "The remaining notes are on the crystal's structure and ground state.", "In a crystal of molecules, the gap in r²SCAN+rVV10 was typically 35 to 45% narrower than by G₀W₀ in our tests."], "values": {"formation_energy_with_its_atom_put_in_its_element_eV": 2.54, "the_same_with_no_atom_moved_eV": 2.57, "element_as": "Cl₂ molecules", "change_of_net_moment_muB": 1.0}, "structure": {"cell": {"a": 6.381, "b": 11.02, "c": 14.763, "beta": 103.84}, "sites": [["Ta", "4e", 0.0136, 0.0853, 0.1217], ["P", "4e", 0.374, 0.0727, 0.3231], ["N", "4e", 0.2262, 0.1161, 0.2297], ["Cl", "4e", 0.0705, 0.1071, 0.83], ["Cl", "4e", 0.0771, 0.2568, 0.0386], ["Cl", "4e", 0.2095, 0.0003, 0.4085], ["Cl", "4e", 0.2593, 0.5207, 0.5405], ["Cl", "4e", 0.2849, 0.6742, 0.3439], ["Cl", "4e", 0.4186, 0.0544, 0.6928], ["Cl", "4e", 0.4503, 0.705, 0.1066]], "relaxed_in": "r²SCAN+rVV10", "starting_structure": "a calculated one from the Materials Project"}, "ground_state": {"method": "r²SCAN+rVV10", "program": "dft", "energy_above_hull_meV_per_atom": 43, "magnetic_order": "none"}, "notes_on_the_results": {"notes": ["Of the sites that DFT relaxed, the cheapest is Cl3.", "Relaxing moves the nearest atom, P, by 0.01 Å inwards.", "The crystal's gap in r²SCAN+rVV10 is 3.53 eV, and the vacancy leaves 1.0 electrons in it, about 0.5 eV above the valence band, and 1.0 empty states in it, about 1.9 eV above the valence band.", "A learned potential (PET-OMat) gave DFT its first guesses, and found no other low minimum by pushing the atoms around this vacancy. Also relaxed: Cl6, at the same energy (its largest move is Cl's 0.25 Å and its highest filled level lies about 0.4 eV above the valence band); Cl7, 0.05 eV higher (its largest move is Cl's 0.93 Å and its highest filled level lies about 0.4 eV above the valence band); Cl1, 0.71 eV higher (its largest move is Ta's 0.38 Å and its highest filled level lies about 3.0 eV above the valence band); Cl2, 0.73 eV higher; Cl5 from the undistorted crystal, 0.89 eV higher. Cl4 doesn't count, since on relaxing a neighbour moves into the vacancy."]}, "run_times": {"this_property": ["The learned potential PET-OMat, relaxations of a supercell with a vacancy (79 atoms, 7 defect positions): 2.9 min on 16 vCPUs (AMD EPYC).", "r²SCAN+rVV10 relaxation in a fixed cell, 25 runs (3 k-points): from 20 s (80 atoms, 5 steps) to 4.7 min (79 atoms, 22 steps) on 16 vCPUs, summing to 34 min.", "r²SCAN+rVV10 single point, 36 runs: from 17 s (40 atoms, 16 k-points) to 2.7 min (79 atoms, 8 k-points, spin-polarised) on 16 vCPUs, summing to 29 min.", "r²SCAN+rVV10 single point (40 atoms, 6 k-points): 46 s on 4 vCPUs (Intel Xeon).", "Together these used 18 vCPU-hours.", "Its runs, timed or not, include those on the perfect crystal, but not any shared ones behind its element's energy."]}}